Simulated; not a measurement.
{"formula": "NdCoGe2", "space_group": "Cmcm", "property": "relaxed structure and formation energy", "method": {"name": "r²SCAN", "program": "our DFT code", "known_error": "On magnetic metals in our tests, it missed measured formation enthalpies by 0.08 eV per atom and volumes by 2% on average. Its competing phases and elements may have used one too. Put on one zero, their energies agreed within 0.13 meV per atom in nine of ten, but about one magnetic run in fifty ended in another state."}, "notes": ["A learned potential took the relaxation's first steps, and DFT finished it. No distortion of lower symmetry was looked for, except any that an order of spins or orbitals brings, so the crystal may be unstable against one.", "The hull is built from a list of measured and predicted phases of these elements, in the same method. Most of those were relaxed by a learned potential and then loosely by DFT, which in a few left the potential's cell as it was.", "The states at the Fermi level are averaged over about 0.1 eV.", "A label such as Ge1 counts that element's sites, in the structure's order.", "The formation energy is relative to double hcp Nd, ferromagnetic fcc Co (lower in r²SCAN than its usual form) and diamond Ge.", "Nd is calculated as trivalent, with its 4f electrons held in the core, so their moment and levels are left out. Its PAW file is pslibrary's, regenerated with an added f projector that was set by agreement with VASP.", "Holding 4f in the core leaves false steps in formation energy from one lanthanide to the next. The energy above the hull mostly cancels these steps. r²SCAN puts the magnetic metals Cr, Fe and Co too low in energy beside many of their compounds, so one that has been made can seem unstable, most of all where that element is among its competing phases. In our tests, the formation energies of CoSb, Co₂P, Zr₂Co, HfCo₂, FeGe, FeSi and Cr₃Si lay about 0.1 to 0.2 eV per atom above measured ones, but those of Pt's alloys with Cr or Fe (CrPt₃, FePt, FePt₃ and Fe₃Pt) lay about as far below. A frozen 4f shell overstates the lanthanides' contraction. In our r²SCAN tests against measured cells, insulators' volumes were typically 2% too large with Pr or Nd and 1 to 2% too small with Dy to Tm, against 0.5% too large with Y, La or Lu."], "caution": "Some of these results are doubtful; see the notes after them.", "structure": {"cell": {"a": 4.244, "b": 16.642, "c": 4.19}, "sites": [["Nd", "4c", 0, 0.1091, 0.25], ["Co", "4c", 0, 0.3178, 0.25], ["Ge", "4c", 0, 0.4548, 0.25], ["Ge", "4c", 0, 0.7499, 0.25]], "relaxed_in": "r²SCAN", "before_relaxation": {"source": "a calculated one from the Materials Project", "space_group": "Cmcm", "cell": {"a": 4.25, "b": 16.555, "c": 4.192}, "sites": [["Nd", "4c", 0, 0.1087, 0.25], ["Co", "4c", 0, 0.3168, 0.25], ["Ge", "4c", 0, 0.4541, 0.25], ["Ge", "4c", 0, 0.7498, 0.25]]}}, "values": {"formation_energy_eV_per_atom": -0.639, "energy_above_hull_meV_per_atom": 0, "band_gap_eV": 0.0, "states_at_fermi_level_per_eV_per_atom": 0.39, "unenhanced_sommerfeld_coefficient_mJ_per_K2_per_mol_of_atoms": 0.93, "density_g_per_cm3": 7.82, "volume_Å3_per_atom": 18.49, "magnetic_order_without_4f_moments": "antiferromagnetic", "kind_of_order_is_decided_in_this_method": true, "net_moment_without_4f_moments_μB_per_formula_unit": 0.0, "dimensions_of_bonding": 3, "is_polar": false, "nearest_neighbours_Å": {"Co–Ge": 2.28, "Nd–Ge": 3.15}, "neighbours": {"Nd": "10 Ge at 3.15 to 3.33 Å and 4 Co at 3.22 Å", "Co": "5 Ge (1 at 2.28, 2 at 2.38 and 2 at 2.40 Å) and 4 Nd at 3.22 Å", "Ge1": "1 Co at 2.28 Å, 2 Ge at 2.58 Å and 6 Nd (4 at 3.17 and 2 at 3.33 Å)", "Ge2": "4 Co (2 at 2.38 and 2 at 2.40 Å), 4 Ge at 2.98 Å and 4 Nd (2 at 3.15 and 2 at 3.16 Å)"}, "shortest_distances_of_other_pairs_Å": {"Co–Co": 3.74}, "lowest_mixture_of_other_formulas": [{"formula": "Nd4Co3Ge8", "space_group": "Pmm2", "share_of_atoms": 0.75, "formation_energy_eV_per_atom": -0.646, "structure_is_from": "the Materials Project"}, {"formula": "NdCo2Ge2", "space_group": "I4/mmm", "share_of_atoms": 0.25, "formation_energy_eV_per_atom": -0.546, "structure_is_from": "the Materials Project"}], "energy_above_that_mixture_meV_per_atom": -18}, "notes_on_the_results": {"notes": ["Learned potentials relaxed some other structures of this formula and put them higher, and DFT didn't calculate them. The nearest is in space group Immm, and is estimated to lie about 75 meV per atom higher.", "The relaxed crystal is itself among the listed phases, one from the Materials Project, and the Materials Project or the COD lists a sample in its space group.", "Only some starts reach its moments, and DFT often gives such a metal moments that the real one lacks, so this one's may not be real."]}, "run_times": {"relaxation_and_ground_state": ["The learned potential PET-OMat, first guess at the structure, which DFT may not use (8 atoms): 9 s on 4 vCPUs (AMD EPYC).", "Our DFT code, r²SCAN single point, 9 runs (8 atoms): from 10 s (288 k-points, light settings) to 26 s (280 k-points, spin-polarised, light settings) on 4 vCPUs (AMD EPYC), summing to 2.5 min.", "Our DFT code, r²SCAN single point, 7 runs (16 atoms, spin-polarised): from 14 s (140 k-points, light settings) to 56 s (288 k-points) on 16 vCPUs (AMD EPYC), summing to 3.1 min.", "Our DFT code, r²SCAN relaxation, 3 runs: from 9 s (8 atoms, 280 k-points, 5 steps) to 68 s (16 atoms, 147 k-points, spin-polarised, 7 steps) on 16 vCPUs (AMD EPYC), summing to 88 s.", "Our DFT code, r²SCAN single point with band energies (16 atoms, 288 k-points, bands at 427 k-points, spin-polarised): 98 s on 16 vCPUs (AMD EPYC).", "Together these used 1.8 vCPU-hours."]}}